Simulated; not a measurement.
{"formula": "BaLa2ZnO5", "space_group": "I4/mcm", "property": "the electronic and static permittivities, Born charges and optical vibrations at Γ", "method": {"name": "the dielectric response, starting from the crystal as relaxed in HSEsol", "program": "our DFT code", "run_in": "HSEsol", "as_run": ["Our DFT code calculated the response to a field and the vibrations at Γ by perturbation theory in HSEsol, for the relaxed crystal. The force constants come from a coarser k-mesh than usual, and are corrected by the change that r²SCAN shows between the two."], "by_quantity": ["birefringence: HSEsol, of the electrons alone, at long wavelengths; in size", "refractive index: HSEsol, of the electrons alone, at long wavelengths"], "in_general": "Perturbation theory gives the electronic permittivity and, except in most magnets, the Born charges. Where it can't take the ground state's functional, another stands in. Harmonic vibrations give the ions' part. Against measurements, r²SCAN's electronic permittivity was typically 5% off (HSE06's 2%), at worst 31% high or 66% low, and the top frequency 3%. Across 120 crystals, r²SCAN's static permittivity was typically 4% off below 20, and 21% above. Our DFT code gives the electrons' response and force constants. A repeat uses VASP. Our own scripts take slopes where runs give only forces or Berry phases, impose symmetry and sum rules, find the modes, and apply Gonze and Lee's formulas."}, "notes": ["Our DFT code calculated the response to a field and the vibrations at Γ by perturbation theory in HSEsol, for the relaxed crystal. The force constants come from a coarser k-mesh than usual, and are corrected by the change that r²SCAN shows between the two."], "values": {"electronic_permittivity": 4.22, "static_permittivity": 28.8, "refractive_index": 2.054, "birefringence": 0.023, "lowest_optical_vibration_at_Γ_in_cm⁻¹": 67, "highest_vibration_at_Γ_without_the_longitudinal_shift_in_cm⁻¹": 646, "highest_vibration_at_Γ_with_the_longitudinal_shift_in_cm⁻¹": 653}, "structure": {"cell": {"a": 6.826, "c": 11.47}, "sites": [["Ba", "4a", 0, 0, 0.25], ["La", "8h", 0.1736, 0.6736, 0], ["Zn", "4b", 0, 0.5, 0.25], ["O", "4c", 0, 0, 0], ["O", "16l", 0.1454, 0.6454, 0.3665]], "relaxed_in": "HSEsol", "starting_structure": "a measured one from the Crystallography Open Database"}, "notes_on_the_results": {"notes": ["Electronic permittivity ε∞, with the ions held: 4.25 in the plane of a and b and 4.16 along c, with a mean of 4.22. Well below the gap and above the vibrations, the mean gives a refractive index of 2.054, and the birefringence is 0.023, with the lower index for a field along c.", "Born charges in e, as means over directions: Ba +2.70 (principal values +2.52, +2.52 and +3.04), La +4.09 (principal values +3.58, +4.13 and +4.56), Zn +2.00 (principal values +1.72, +1.72 and +2.55), O1 −2.70 (principal values −3.04, −3.04 and −2.01), O2 −2.54 (principal values −3.12, −2.28 and −2.23).", "Static permittivity, with the ions free and the cell held: 30.8 in the plane of a and b and 24.8 along c, with a mean of 28.8. Of the 24.6 that the ions add to the mean, 6.92 comes from the vibration at 141 cm⁻¹ (kinetic energy 46% La, 32% Zn and 21% O), 5.48 from that at 172 cm⁻¹ (53% La and 46% O) and 3.49 from that at 215 cm⁻¹ (48% O and 41% Zn). The lowest vibration that adds 0.1 or more is at 95 cm⁻¹ (71% Ba and 25% La), and adds 1.01. The polar vibrations' mean frequency, weighted by what each adds and taken over inverse squares, is 150 cm⁻¹.", "Optical vibrations at Γ, without the longitudinal shift, run from 67 to 646 cm⁻¹, and number 51. The lowest one's kinetic energy is 75% Ba and 23% La, and the highest one's 100% O. With the field that a long polar wave brings, the highest frequency in any direction is 653 cm⁻¹, and that vibration's kinetic energy is 87% O."]}, "run_times": {"this_calculation": ["Our DFT code, HSEsol DFPT Γ-point phonons with their ground state (18 atoms, 16 k-points): 8.2 min on 16 vCPUs (AMD EPYC).", "Our DFT code, r²SCAN DFPT Γ-point phonons with their ground state, 2 runs (18 atoms): 12 s (16 k-points) and 22 s (32 k-points) on 16 vCPUs (AMD EPYC).", "Our DFT code, HSEsol single point (18 atoms, 16 k-points): 32 s on 16 vCPUs (AMD EPYC).", "Our DFT code, HSEsol DFPT permittivity and Born charges with their ground state (18 atoms, 16 k-points): 2.8 min on 16 vCPUs (Intel Xeon).", "Together these used 3.2 vCPU-hours."]}}